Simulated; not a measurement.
{"formula": "Ba7Al10", "space_group": "R-3m", "property": "surface energy and work function", "of": {"face": "(0 1 -1 2)", "termination": "half a plane of Ba, with Ba at 0.55 Å and Al at 0.85 Å beneath it as cut"}, "method": {"name": "r²SCAN on a slab", "program": "dft"}, "notes": ["Those differ slightly, which adds to the error of any difference between the runs, and can by itself fail a check.", "The cut leaves half of one plane on each side, and a face that ends in a whole plane can have very different values.", "The cut breaks 21.6 Ba–Al (3.50 to 4.07 Å), 7.8 Ba–Ba (3.73 to 4.38 Å) and 3.9 Al–Al (2.87 Å) bonds per nm², for the two new faces together.", "The slab is bare and stoichiometric. A learned potential (PET-OMat) chose its cut and starting positions, from which r²SCAN relaxed it."], "caution": "Some of these results are doubtful; see the notes after them.", "values": {"surface_energy_J_per_m2": null, "work_function_eV": null}, "structure": {"cell": {"a": 6.06, "c": 49.345}, "sites": [["Ba", "3a", 0, 0, 0], ["Ba", "6c", 0, 0, 0.1399], ["Ba", "6c", 0, 0, 0.3707], ["Ba", "6c", 0, 0, 0.4468], ["Al", "6c", 0, 0, 0.2168], ["Al", "6c", 0, 0, 0.2985], ["Al", "18h", 0.1576, 0.8424, 0.9247]], "relaxed_in": "r²SCAN", "starting_structure": "a calculated one from the Materials Project", "slab": {"atoms": 68, "thickness_A": 10.3, "surface_cell": {"a": 6.06, "b": 33.63, "gamma": 90.0}}}, "ground_state": {"method": "r²SCAN", "program": "dft", "energy_above_hull_meV_per_atom": 0, "magnetic_order": "ferromagnetic", "kind_of_order_is_decided_in_this_method": false}, "notes_on_the_results": {"notes": ["More than 3.5 Å below the face, neighbouring atoms move 0.5 Å against each other as the slab relaxes, so it may no longer be a piece of this crystal. So its figures are unreliable, and none is given as a value.", "The remaining notes are on the crystal's structure and ground state.", "The magnetic order is undecided, since a rougher run with opposed spins, which are slight within the atomic spheres, ended near or below parallel spins and wasn't followed up. DFT often gives a metal weak moments that the real one lacks, so this one's may not be real."], "on_the_method": {"known_error": "None applies, since it gives no value."}}, "run_times": {"this_property": ["The learned potential PET-OMat, first guess at the structure, which DFT may not use (17 atoms): 8 s on 4 vCPUs (Intel Xeon).", "The learned potential PET-OMat, screening and relaxations of candidate slabs, 3 runs (at most 96 atoms): from 96 s (1 face) to 5.0 min (15 faces) on 16 vCPUs (AMD EPYC), summing to 8.5 min.", "r²SCAN relaxation in a fixed cell, 5 runs (spin-polarised, cell with vacuum): from 13 s (17 atoms, 36 k-points, 4 steps) to 15 min (34 atoms, 18 k-points, 6 steps) on 16 vCPUs, summing to 33 min.", "r²SCAN single point, 9 runs: from 6 s (17 atoms, 81 k-points, cell with vacuum) to 6.5 min (34 atoms, 36 k-points, spin-polarised, cell with vacuum) on 16 vCPUs (AMD EPYC), summing to 27 min.", "r²SCAN relaxation in a fixed cell, with its SCF unconverged (34 atoms, 18 k-points, spin-polarised, cell with vacuum, 2 steps): 63 min on 16 vCPUs (AMD EPYC).", "r²SCAN relaxation in a fixed cell (34 atoms, 18 k-points, spin-polarised, cell with vacuum, 5 steps): 38 min on 32 vCPUs (AMD EPYC).", "r²SCAN single point (34 atoms, 36 k-points, spin-polarised, cell with vacuum): 5.1 min on 16 vCPUs (AMD EPYC).", "Together these used 57 vCPU-hours.", "These runs were for 5 cuts of its faces together."]}}